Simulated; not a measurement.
{"formula": "BiGa2BO6", "space_group": "C2/c", "property": "Seebeck coefficient against doping and temperature", "of": {"carriers": "holes"}, "method": {"name": "Boltzmann equation at a constant relaxation time, on r²SCAN's bands with spin–orbit coupling", "program": "The DFT code and BoltzTraP2 26.3.1", "known_error": "In our only tests with gaps over 1 eV in r²SCAN, on three oxides and TiCoSb, whose gaps reach 2.2 eV, it fell short of all 14 measured coefficients, typically by a third."}, "notes": ["BoltzTraP2 interpolated the bands from 188 k-points that symmetry leaves distinct, and misses further points near the edges by about 1 meV.", "Each mass is that of one parabolic band with as many holes and the same conductivity or Seebeck coefficient.", "The values without an axis are for grains of all orientations side by side. In so low a symmetry the axes are the conductivity's principal ones, which are found anew at each doping and temperature.", "While one sign of carrier conducts, the coefficient depends on how the relaxation time changes with energy, and not on its length. The second set of values has scattering in proportion to the density of states, which in doped crystals missed measurements by more, nearly always falling short, and sometimes had the wrong sign.", "The highest power factor is sought among the dopings of 10¹⁷ to 10²¹ per cm³ that give the coefficient the carriers' own sign, and leave the Fermi level within 0.5 eV of the gap.", "Doping only moves the Fermi level in the static crystal's bands, which is crude at 10²¹ per cm³. Phonon drag and polarons are left out, and whether the crystal can be so doped or so heated isn't calculated.", "The remaining notes are on the crystal's structure and ground state.", "With spin–orbit coupling a gap in r²SCAN is usually too narrow, so it needn't be nearer the real one than the gap without."], "values": {"net_doping_per_cm3": [1e+18, 1e+19, 1e+20, 1e+21], "seebeck_coefficient_microvolt_per_K": {"300 K": [658, 460, 265, 98], "600 K": [735, 536, 339, 147], "900 K": [771, 573, 375, 178]}, "seebeck_coefficient_with_scattering_by_density_of_states_microvolt_per_K": {"300 K": [611, 413, 218, 51], "600 K": [687, 489, 291, 104], "900 K": [733, 534, 336, 144]}, "seebeck_coefficient_by_axis_microvolt_per_K": {"best conducting": {"300 K": [647, 449, 254, 87], "600 K": [726, 528, 331, 143], "900 K": [770, 572, 374, 181]}, "second": {"300 K": [663, 465, 270, 101], "600 K": [734, 536, 338, 142], "900 K": [761, 562, 364, 163]}, "third": {"300 K": [696, 498, 301, 125], "600 K": [770, 571, 373, 177], "900 K": [804, 606, 408, 209]}}, "conductivity_over_relaxation_time_1e18_per_ohm_m_s": {"300 K": [0.01, 0.1, 1.0, 9.0], "600 K": [0.0083, 0.082, 0.81, 7.1], "900 K": [0.0064, 0.064, 0.63, 5.6]}, "conductivity_over_relaxation_time_by_axis_1e18_per_ohm_m_s": {"best conducting": {"300 K": [0.016, 0.16, 1.5, 12], "600 K": [0.011, 0.11, 1.1, 9.3], "900 K": [0.0086, 0.086, 0.84, 7.4]}, "second": {"300 K": [0.013, 0.13, 1.3, 12], "600 K": [0.01, 0.1, 1.0, 9.1], "900 K": [0.0079, 0.079, 0.78, 6.8]}, "third": {"300 K": [0.0028, 0.028, 0.29, 3.4], "600 K": [0.003, 0.03, 0.3, 3.0], "900 K": [0.0028, 0.028, 0.27, 2.6]}}, "fermi_level_below_the_valence_band_top_eV": {"300 K": [-0.14, -0.08, -0.02, 0.08], "600 K": [-0.33, -0.21, -0.09, 0.05], "900 K": [-0.55, -0.37, -0.19, 0.01]}, "conductivity_mass_in_electron_masses": {"300 K": [2.7, 2.7, 2.8, 3.1], "600 K": [3.4, 3.4, 3.5, 3.9], "900 K": [4.4, 4.4, 4.5, 5.0]}, "seebeck_mass_in_electron_masses": {"300 K": [3.6, 3.6, 3.6, 3.5], "600 K": [3.2, 3.2, 3.2, 3.0], "900 K": [2.9, 2.9, 2.8, 2.6]}, "highest_power_factor_over_relaxation_time_1e10_W_per_m_K2_s": {"300 K": 9.6, "600 K": 16, "900 K": 18}, "doping_at_that_power_factor_per_cm3": {"300 K": 4e+20, "600 K": 7e+20, "900 K": 9e+20}, "seebeck_coefficient_at_that_power_factor_microvolt_per_K": {"300 K": 152, "600 K": 182, "900 K": 191}, "gap_of_these_bands_eV": 3.17}, "structure": {"cell": {"a": 10.525, "b": 8.685, "c": 6.043, "beta": 118.98}, "sites": [["Bi", "4e", 0, 0.1874, 0.25], ["Ga", "8f", 0.2026, 0.4325, 0.1399], ["B", "4e", 0, 0.8187, 0.25], ["O", "8f", 0.0853, 0.2694, 0.9799], ["O", "8f", 0.0987, 0.0841, 0.6978], ["O", "8f", 0.1662, 0.4106, 0.4136]], "relaxed_in": "r²SCAN", "starting_structure": "a calculated one from the Alexandria database"}, "ground_state": {"method": "r²SCAN", "program": "dft", "energy_above_hull_meV_per_atom": 83, "magnetic_order": "none"}, "notes_on_the_results": {"notes": ["The bands have a gap of 3.17 eV, against a gap of 3.59 eV without spin–orbit coupling.", "Within 0.3 eV of their top, the valence bands have maxima at the zone-boundary point k = (1, 0, 0) (one valley). Here k is in the reciprocal axes of the conventional cell. Valleys with a barrier of under 15 meV between them count as one.", "The remaining notes are on the crystal's structure and ground state.", "Without spin–orbit coupling, a wide gap in r²SCAN of an oxide of Bi is typically within about 10% of the measured edge of absorption."]}, "run_times": {"this_property": ["r²SCAN+SOC single point with band energies, 2 runs (20 atoms, 45 k-points): 53 s (bands at 48 k-points) and 57 s (bands at 160 k-points) on 16 vCPUs (Intel Xeon).", "BoltzTraP2, band interpolation and Boltzmann transport (20 atoms, 12 bands, 188 irreducible k-points): 5 s on 4 vCPUs (AMD EPYC).", "BoltzTraP2, band interpolation and search for valleys (20 atoms, 12 bands, 188 irreducible k-points): 2 s on 4 vCPUs (AMD EPYC).", "Together these used 30 vCPU-minutes."]}}